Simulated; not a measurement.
{"material": "GaAs₀.₆₈₇₅P₀.₃₁₂₅/Ge₀.₉₃₇₅Sn₀.₀₆₂₅ on GaAs(110)", "family": "junctions between semiconductors of different families", "design": {"substrate": "GaAs", "face": "110", "first": "GaAs0.6875P0.3125", "second": "Ge0.9375Sn0.0625"}, "junction": "GaAs₀.₆₈₇₅P₀.₃₁₂₅/Ge₀.₉₃₇₅Sn₀.₀₆₂₅ on GaAs(110)", "substrate": "GaAs", "face": "110", "method": "VASP. Each layer is strained to the substrate's lattice and relaxed in r²SCAN+rVV10. Its band edges are HSE06's, plus the shift that spin–orbit coupling gives the valence edge in r²SCAN. A superlattice of the two, relaxed in r²SCAN, lines them up. An alloy's conduction edge is the centre of its lowest unfolded valley. Its valence edge comes from the centre of its cell's three top levels, split again by the standard three-band formula, with its parents' calculated splitting under this strain and the cell's own strength of spin–orbit coupling.", "check_against_measurements": {"summary": "Against 14 measured junctions between families, the barrier for holes missed by 0.38 eV on average and by up to 0.75. Ten have germanium or its tin alloy as one side, six of them from one laboratory, and all ten steps came out too large in size. Only two join a III–V to a II–VI, and both came out about 0.2 eV too small. The other two, with silicon and copper chloride, came out 0.6 eV too small, and silicon-rich layers were left out of these rules after that was seen. Ten were measured on (001), where the offset depends on the interface's make-up, and all were calculated on (110). Barriers for electrons missed by 0.34 on average, their changes were no better than predicting none, and the gaps weren't scored.", "properties": {"barrier for holes": {"bar": "missed, with values 0.38 eV off on average against a bar of 0.34, though its error in a change is 0.17 where predicting no change has 0.49", "least_change_taken_as_resolved": "0.65 eV"}}, "failed": {"barrier for electrons": "an error in a change of 0.34 eV, against a bar of 0.17 and 0.33 for predicting no change"}}, "limits": "The atoms are at rest and the interfaces abrupt. Each layer is taken as coherent and uniform, whether or not it could be grown so. This method's gaps are mostly too small, by up to about 0.3 eV in cubic III–V compounds, 0.5 in cubic II–VI ones and 0.9 in ZnO, so it can close a narrow gap that is really open. Real interfaces between families mix and dope each other, which is left out. Against the centre of the top levels in cells of 256 atoms, in r²SCAN without spin–orbit coupling, an alloy's valence edge was mostly within 0.04 eV, but up to 0.12 too low in alloys of very unlike anions, whose highest, partly localised level lay up to 0.18 above it. The small cell also mixes the valleys, so the conduction edge can lie 0.3 eV above the cell's lowest level, and is then uncertain by about 0.1.", "definition": "A barrier is the step in energy that a carrier meets in passing from the first layer into the second, as the mean of the superlattice's two interfaces. For electrons it is the second layer's conduction edge less the first's, and for holes the first layer's valence edge less the second's.", "barriers_eV": {"HSE06": {"electrons": -0.209, "holes": -0.766}, "HSE06 with spin–orbit coupling": {"electrons": -0.209, "holes": -0.813}}, "alignment_as_calculated": "of type I, with both carriers in the second layer, though its smaller barrier is near enough to zero for the method's error to change the type", "first_layer": {"material": "GaAs0.6875P0.3125", "cell": "one special quasirandom structure of 32 atoms", "unstrained_a_by_Vegards_law_A": 5.584, "mean_strain_in_plane_percent": 1.2, "strain_along_growth_axis_percent": -0.66, "mean_tensile_stress_in_plane_GPa": 2.1, "mean_bond_lengths_A": {"Ga–As": 2.452, "Ga–P": 2.389}, "band_gap_eV": {"HSE06": 1.561, "HSE06 with spin–orbit coupling": 1.505}, "HSE06_valleys_above_conduction_edge_eV": {"Γ": [0.0], "L": [0.16, 0.16, 0.34, 0.33], "Δ": [0.41, 0.41, 0.43], "X": [0.45, 0.45, 0.43]}, "splitting_of_top_two_valence_bands_from_its_parents_under_this_strain_eV": 0.097, "small_cells_own_highest_level_above_the_valence_edge_eV": 0.011, "structure_before_relaxing": {"cell_A": [[7.992, 0.0, 0.0], [0.0, 11.302, 0.0], [0.0, 0.0, 7.841]], "symbols": ["Ga", "As", "Ga", "As", "Ga", "P", "Ga", "As", "Ga", "As", "Ga", "As", "Ga", "As", "Ga", "P", "Ga", "As", "Ga", "As", "Ga", "As", "Ga", "As", "Ga", "As", "Ga", "P", "Ga", "P", "Ga", "P"], "positions_A": [[0.0, 0.0, 0.98], [0.0, 1.413, 2.94], [1.998, 2.826, 2.94], [1.998, 4.238, 0.98], [0.0, 0.0, 4.9], [0.0, 1.413, 6.861], [1.998, 2.826, 6.861], [1.998, 4.238, 4.9], [0.0, 5.651, 0.98], [0.0, 7.064, 2.94], [1.998, 8.476, 2.94], [1.998, 9.889, 0.98], [0.0, 5.651, 4.9], [0.0, 7.064, 6.861], [1.998, 8.476, 6.861], [1.998, 9.889, 4.9], [3.996, 0.0, 0.98], [3.996, 1.413, 2.94], [5.994, 2.826, 2.94], [5.994, 4.238, 0.98], [3.996, 0.0, 4.9], [3.996, 1.413, 6.861], [5.994, 2.826, 6.861], [5.994, 4.238, 4.9], [3.996, 5.651, 0.98], [3.996, 7.064, 2.94], [5.994, 8.476, 2.94], [5.994, 9.889, 0.98], [3.996, 5.651, 4.9], [3.996, 7.064, 6.861], [5.994, 8.476, 6.861], [5.994, 9.889, 4.9]]}, "structure_after_relaxing": {"cell_A": [[7.992, 0.0, 0.0], [0.0, 11.302, 0.0], [0.0, 0.0, 7.845]], "symbols": ["Ga", "As", "Ga", "As", "Ga", "P", "Ga", "As", "Ga", "As", "Ga", "As", "Ga", "As", "Ga", "P", "Ga", "As", "Ga", "As", "Ga", "As", "Ga", "As", "Ga", "As", "Ga", "P", "Ga", "P", "Ga", "P"], "positions_A": [[-0.046, -0.021, 0.931], [-0.008, 1.382, 2.948], [2.002, 2.806, 2.941], [1.998, 4.245, 0.964], [-0.002, -0.055, 4.953], [-0.009, 1.378, 6.857], [1.949, 2.757, 6.865], [1.998, 4.243, 4.919], [0.001, 5.668, 0.979], [-0.008, 7.109, 2.949], [1.994, 8.518, 2.987], [1.999, 9.898, 0.967], [-0.006, 5.658, 4.905], [-0.006, 7.11, 6.857], [2.044, 8.473, 6.822], [1.999, 9.895, 4.92], [4.042, -0.043, 0.978], [4.004, 1.384, 2.951], [5.989, 2.817, 2.948], [5.994, 4.246, 0.965], [3.998, -0.081, 4.907], [4.003, 1.387, 6.856], [6.041, 2.769, 6.857], [5.994, 4.246, 4.919], [3.996, 5.694, 0.928], [4.003, 7.104, 2.949], [5.997, 8.555, 2.944], [5.993, 9.893, 0.965], [4.002, 5.684, 4.955], [4.003, 7.106, 6.856], [5.949, 8.507, 6.861], [5.993, 9.895, 4.918]]}}, "second_layer": {"material": "Ge0.9375Sn0.0625", "cell": "one special quasirandom structure of 32 atoms", "unstrained_a_by_Vegards_law_A": 5.705, "mean_strain_in_plane_percent": -0.95, "strain_along_growth_axis_percent": 0.6, "mean_tensile_stress_in_plane_GPa": -1.8, "mean_bond_lengths_A": {"Ge–Ge": 2.445, "Ge–Sn": 2.568}, "band_gap_eV": {"HSE06": 0.586, "HSE06 with spin–orbit coupling": 0.483}, "HSE06_valleys_above_conduction_edge_eV": {"L": [0.16, 0.18, 0.0, 0.01], "Γ": [0.06], "Δ": [0.37, 0.37, 0.26], "X": [0.48, 0.53, 0.35]}, "splitting_of_top_two_valence_bands_from_its_parents_under_this_strain_eV": 0.074, "small_cells_own_highest_level_above_the_valence_edge_eV": 0.001, "structure_before_relaxing": {"cell_A": [[7.992, 0.0, 0.0], [0.0, 11.302, 0.0], [0.0, 0.0, 8.114]], "symbols": ["Ge", "Ge", "Ge", "Ge", "Ge", "Ge", "Ge", "Ge", "Ge", "Ge", "Ge", "Ge", "Ge", "Sn", "Ge", "Ge", "Ge", "Ge", "Ge", "Ge", "Ge", "Ge", "Ge", "Ge", "Ge", "Ge", "Ge", "Ge", "Ge", "Ge", "Ge", "Sn"], "positions_A": [[0.0, 0.0, 1.014], [0.0, 1.413, 3.043], [1.998, 2.826, 3.043], [1.998, 4.238, 1.014], [0.0, 0.0, 5.071], [0.0, 1.413, 7.1], [1.998, 2.826, 7.1], [1.998, 4.238, 5.071], [0.0, 5.651, 1.014], [0.0, 7.064, 3.043], [1.998, 8.476, 3.043], [1.998, 9.889, 1.014], [0.0, 5.651, 5.071], [0.0, 7.064, 7.1], [1.998, 8.476, 7.1], [1.998, 9.889, 5.071], [3.996, 0.0, 1.014], [3.996, 1.413, 3.043], [5.994, 2.826, 3.043], [5.994, 4.238, 1.014], [3.996, 0.0, 5.071], [3.996, 1.413, 7.1], [5.994, 2.826, 7.1], [5.994, 4.238, 5.071], [3.996, 5.651, 1.014], [3.996, 7.064, 3.043], [5.994, 8.476, 3.043], [5.994, 9.889, 1.014], [3.996, 5.651, 5.071], [3.996, 7.064, 7.1], [5.994, 8.476, 7.1], [5.994, 9.889, 5.071]]}, "structure_after_relaxing": {"cell_A": [[7.992, 0.0, 0.0], [0.0, 11.302, 0.0], [0.0, 0.0, 8.116]], "symbols": ["Ge", "Ge", "Ge", "Ge", "Ge", "Ge", "Ge", "Ge", "Ge", "Ge", "Ge", "Ge", "Ge", "Sn", "Ge", "Ge", "Ge", "Ge", "Ge", "Ge", "Ge", "Ge", "Ge", "Ge", "Ge", "Ge", "Ge", "Ge", "Ge", "Ge", "Ge", "Sn"], "positions_A": [[0.003, 0.005, 1.016], [0.017, 1.43, 3.031], [2.015, 2.831, 3.028], [2.012, 4.207, 1.03], [0.086, 0.081, 5.074], [0.017, 1.43, 7.117], [1.998, 2.854, 7.117], [2.012, 4.212, 5.056], [0.013, 5.557, 1.098], [0.019, 7.028, 3.023], [2.002, 8.483, 3.04], [2.015, 9.907, 1.027], [-0.002, 5.582, 4.983], [0.014, 7.034, 7.114], [2.08, 8.564, 7.098], [2.018, 9.917, 5.055], [3.995, 0.028, 1.034], [3.981, 1.429, 3.031], [5.978, 2.808, 3.044], [5.976, 4.208, 1.03], [3.917, 0.106, 5.061], [3.981, 1.433, 7.119], [5.995, 2.832, 7.101], [5.978, 4.21, 5.055], [3.976, 5.635, 1.015], [3.981, 7.034, 3.026], [5.996, 8.401, 2.957], [5.978, 9.903, 1.037], [3.995, 5.659, 5.071], [3.973, 7.042, 7.119], [5.902, 8.483, 7.198], [5.982, 9.898, 5.059]]}}, "superlattice_before_relaxing": {"cell_A": [[7.992, 0.0, 0.0], [0.0, 11.302, 0.0], [0.0, 0.0, 31.923]], "symbols": ["Ga", "As", "Ga", "As", "Ga", "P", "Ga", "As", "Ga", "As", "Ga", "As", "Ga", "As", "Ga", "P", "Ga", "As", "Ga", "As", "Ga", "As", "Ga", "As", "Ga", "As", "Ga", "P", "Ga", "P", "Ga", "P", "Ga", "As", "Ga", "As", "Ga", "P", "Ga", "As", "Ga", "As", "Ga", "As", "Ga", "As", "Ga", "P", "Ga", "As", "Ga", "As", "Ga", "As", "Ga", "As", "Ga", "As", "Ga", "P", "Ga", "P", "Ga", "P", "Ge", "Ge", "Ge", "Ge", "Ge", "Ge", "Ge", "Ge", "Ge", "Ge", "Ge", "Ge", "Ge", "Sn", "Ge", "Ge", "Ge", "Ge", "Ge", "Ge", "Ge", "Ge", "Ge", "Ge", "Ge", "Ge", "Ge", "Ge", "Ge", "Ge", "Ge", "Sn", "Ge", "Ge", "Ge", "Ge", "Ge", "Ge", "Ge", "Ge", "Ge", "Ge", "Ge", "Ge", "Ge", "Sn", "Ge", "Ge", "Ge", "Ge", "Ge", "Ge", "Ge", "Ge", "Ge", "Ge", "Ge", "Ge", "Ge", "Ge", "Ge", "Ge", "Ge", "Sn"], "positions_A": [[7.945, 11.281, 0.931], [7.984, 1.382, 2.948], [2.002, 2.806, 2.941], [1.998, 4.245, 0.964], [7.989, 11.247, 4.953], [7.983, 1.378, 6.857], [1.949, 2.757, 6.865], [1.998, 4.243, 4.919], [0.001, 5.668, 0.979], [7.984, 7.109, 2.949], [1.994, 8.518, 2.987], [1.999, 9.898, 0.967], [7.986, 5.658, 4.905], [7.986, 7.11, 6.857], [2.044, 8.473, 6.822], [1.999, 9.895, 4.92], [4.042, 11.259, 0.978], [4.004, 1.384, 2.951], [5.989, 2.817, 2.948], [5.994, 4.246, 0.965], [3.998, 11.221, 4.907], [4.003, 1.387, 6.856], [6.041, 2.769, 6.857], [5.994, 4.246, 4.919], [3.996, 5.694, 0.928], [4.003, 7.104, 2.949], [5.997, 8.555, 2.944], [5.993, 9.893, 0.965], [4.002, 5.684, 4.955], [4.003, 7.106, 6.856], [5.949, 8.507, 6.861], [5.993, 9.895, 4.918], [7.945, 11.281, 8.776], [7.984, 1.382, 10.794], [2.002, 2.806, 10.786], [1.998, 4.245, 8.81], [7.989, 11.247, 12.798], [7.983, 1.378, 14.702], [1.949, 2.757, 14.71], [1.998, 4.243, 12.764], [0.001, 5.668, 8.824], [7.984, 7.109, 10.794], [1.994, 8.518, 10.832], [1.999, 9.898, 8.812], [7.986, 5.658, 12.75], [7.986, 7.11, 14.703], [2.044, 8.473, 14.667], [1.999, 9.895, 12.765], [4.042, 11.259, 8.823], [4.004, 1.384, 10.796], [5.989, 2.817, 10.794], [5.994, 4.246, 8.81], [3.998, 11.221, 12.752], [4.003, 1.387, 14.702], [6.041, 2.769, 14.702], [5.994, 4.246, 12.764], [3.996, 5.694, 8.773], [4.003, 7.104, 10.794], [5.997, 8.555, 10.789], [5.993, 9.893, 8.81], [4.002, 5.684, 12.8], [4.003, 7.106, 14.702], [5.949, 8.507, 14.706], [5.993, 9.895, 12.763], [0.003, 0.005, 16.706], [0.017, 1.43, 18.721], [2.015, 2.831, 18.718], [2.012, 4.207, 16.72], [0.086, 0.081, 20.764], [0.017, 1.43, 22.807], [1.998, 2.854, 22.807], [2.012, 4.212, 20.746], [0.013, 5.557, 16.788], [0.019, 7.028, 18.714], [2.002, 8.483, 18.731], [2.015, 9.907, 16.718], [7.99, 5.582, 20.673], [0.014, 7.034, 22.804], [2.08, 8.564, 22.789], [2.018, 9.917, 20.745], [3.995, 0.028, 16.724], [3.981, 1.429, 18.721], [5.978, 2.808, 18.734], [5.976, 4.208, 16.72], [3.917, 0.106, 20.751], [3.981, 1.433, 22.809], [5.995, 2.832, 22.791], [5.978, 4.21, 20.745], [3.976, 5.635, 16.705], [3.981, 7.034, 18.716], [5.996, 8.401, 18.647], [5.978, 9.903, 16.727], [3.995, 5.659, 20.761], [3.973, 7.042, 22.809], [5.902, 8.483, 22.888], [5.982, 9.898, 20.749], [0.003, 0.005, 24.822], [0.017, 1.43, 26.837], [2.015, 2.831, 26.834], [2.012, 4.207, 24.837], [0.086, 0.081, 28.88], [0.017, 1.43, 30.923], [1.998, 2.854, 30.924], [2.012, 4.212, 28.862], [0.013, 5.557, 24.905], [0.019, 7.028, 26.83], [2.002, 8.483, 26.847], [2.015, 9.907, 24.834], [7.99, 5.582, 28.79], [0.014, 7.034, 30.92], [2.08, 8.564, 30.905], [2.018, 9.917, 28.862], [3.995, 0.028, 24.84], [3.981, 1.429, 26.838], [5.978, 2.808, 26.85], [5.976, 4.208, 24.837], [3.917, 0.106, 28.867], [3.981, 1.433, 30.925], [5.995, 2.832, 30.907], [5.978, 4.21, 28.862], [3.976, 5.635, 24.821], [3.981, 7.034, 26.833], [5.996, 8.401, 26.764], [5.978, 9.903, 24.843], [3.995, 5.659, 28.878], [3.973, 7.042, 30.925], [5.902, 8.483, 31.004], [5.982, 9.898, 28.865]]}, "superlattice_after_relaxing": {"cell_A": [[7.992, 0.0, 0.0], [0.0, 11.302, 0.0], [0.0, 0.0, 31.923]], "symbols": ["Ga", "As", "Ga", "As", "Ga", "P", "Ga", "As", "Ga", "As", "Ga", "As", "Ga", "As", "Ga", "P", "Ga", "As", "Ga", "As", "Ga", "As", "Ga", "As", "Ga", "As", "Ga", "P", "Ga", "P", "Ga", "P", "Ga", "As", "Ga", "As", "Ga", "P", "Ga", "As", "Ga", "As", "Ga", "As", "Ga", "As", "Ga", "P", "Ga", "As", "Ga", "As", "Ga", "As", "Ga", "As", "Ga", "As", "Ga", "P", "Ga", "P", "Ga", "P", "Ge", "Ge", "Ge", "Ge", "Ge", "Ge", "Ge", "Ge", "Ge", "Ge", "Ge", "Ge", "Ge", "Sn", "Ge", "Ge", "Ge", "Ge", "Ge", "Ge", "Ge", "Ge", "Ge", "Ge", "Ge", "Ge", "Ge", "Ge", "Ge", "Ge", "Ge", "Sn", "Ge", "Ge", "Ge", "Ge", "Ge", "Ge", "Ge", "Ge", "Ge", "Ge", "Ge", "Ge", "Ge", "Sn", "Ge", "Ge", "Ge", "Ge", "Ge", "Ge", "Ge", "Ge", "Ge", "Ge", "Ge", "Ge", "Ge", "Ge", "Ge", "Ge", "Ge", "Sn"], "positions_A": [[7.939, 11.255, 0.922], [7.979, 1.279, 2.991], [2.006, 2.673, 2.98], [2.017, 4.159, 1.045], [7.988, 11.155, 4.993], [7.983, 1.297, 6.887], [1.948, 2.677, 6.88], [1.996, 4.16, 4.929], [0.008, 5.537, 1.071], [7.979, 7.028, 2.999], [1.996, 8.433, 2.99], [2.012, 9.889, 0.99], [7.986, 5.579, 4.952], [7.986, 7.022, 6.904], [2.044, 8.383, 6.843], [1.995, 9.802, 4.935], [4.044, 11.279, 0.929], [4.004, 1.276, 2.991], [5.982, 2.7, 2.966], [5.971, 4.165, 0.997], [3.997, 11.12, 4.945], [4.0, 1.304, 6.882], [6.039, 2.685, 6.867], [5.994, 4.165, 4.922], [3.981, 5.629, 0.97], [4.004, 7.027, 2.991], [5.991, 8.477, 2.989], [5.974, 9.879, 1.048], [4.001, 5.602, 4.988], [4.003, 7.017, 6.892], [5.95, 8.416, 6.89], [5.994, 9.806, 4.96], [7.945, 11.201, 8.806], [7.984, 1.3, 10.828], [2.003, 2.718, 10.796], [1.999, 4.158, 8.826], [7.99, 11.154, 12.827], [7.99, 1.317, 14.725], [1.946, 2.715, 14.757], [1.999, 4.147, 12.77], [0.0, 5.576, 8.86], [7.983, 7.023, 10.824], [1.994, 8.433, 10.844], [1.998, 9.816, 8.828], [7.99, 5.555, 12.77], [7.991, 7.058, 14.691], [2.05, 8.445, 14.721], [2.0, 9.807, 12.776], [4.042, 11.176, 8.851], [4.004, 1.3, 10.831], [5.989, 2.732, 10.818], [5.992, 4.156, 8.828], [3.998, 11.127, 12.784], [3.999, 1.333, 14.724], [6.048, 2.727, 14.781], [5.993, 4.151, 12.793], [3.996, 5.606, 8.805], [4.004, 7.019, 10.823], [5.997, 8.469, 10.781], [5.993, 9.813, 8.819], [3.998, 5.585, 12.824], [3.997, 7.039, 14.709], [5.942, 8.45, 14.677], [5.993, 9.808, 12.735], [0.004, 0.031, 16.717], [0.022, 1.538, 18.684], [2.013, 2.961, 18.689], [1.993, 4.262, 16.635], [0.087, 0.172, 20.722], [0.016, 1.516, 22.772], [1.998, 2.94, 22.794], [2.016, 4.298, 20.738], [0.013, 5.679, 16.702], [0.023, 7.116, 18.668], [1.999, 8.569, 18.736], [2.001, 9.902, 16.686], [7.989, 5.659, 20.623], [0.014, 7.128, 22.752], [2.081, 8.659, 22.773], [2.024, 10.011, 20.735], [3.996, 0.003, 16.775], [3.978, 1.535, 18.683], [5.983, 2.922, 18.723], [6.003, 4.266, 16.679], [3.917, 0.21, 20.716], [3.983, 1.521, 22.781], [5.996, 2.92, 22.782], [5.975, 4.293, 20.743], [3.988, 5.686, 16.662], [3.98, 7.116, 18.673], [6.0, 8.482, 18.611], [5.994, 9.905, 16.634], [3.998, 5.746, 20.727], [3.974, 7.138, 22.773], [5.902, 8.582, 22.872], [5.979, 9.987, 20.717], [0.004, 0.096, 24.79], [0.017, 1.522, 26.8], [2.015, 2.93, 26.828], [2.012, 4.3, 24.822], [0.086, 0.176, 28.838], [0.008, 1.461, 30.909], [1.997, 2.882, 30.877], [2.012, 4.319, 28.859], [0.014, 5.655, 24.863], [0.019, 7.121, 26.793], [2.002, 8.573, 26.829], [2.014, 9.997, 24.819], [7.985, 5.691, 28.758], [0.012, 7.057, 30.944], [2.073, 8.589, 30.843], [2.019, 10.011, 28.84], [3.993, 0.117, 24.807], [3.979, 1.52, 26.798], [5.977, 2.9, 26.826], [5.977, 4.304, 24.818], [3.918, 0.2, 28.822], [3.988, 1.464, 30.904], [5.994, 2.868, 30.823], [5.978, 4.315, 28.828], [3.977, 5.73, 24.786], [3.98, 7.124, 26.8], [5.995, 8.493, 26.774], [5.979, 9.994, 24.84], [4.002, 5.768, 28.852], [3.976, 7.087, 30.936], [5.91, 8.541, 31.043], [5.983, 9.986, 28.896]]}, "run_times": ["r²SCAN+rVV10 relaxation of a strained layer in VASP, 2 runs (32 atoms): 1,041 to 1,733 s each on 16 vCPUs (AMD EPYC).", "r²SCAN and HSE06 levels of a strained layer in VASP, 2 runs (32 atoms): 1,536 to 3,410 s each on 16 vCPUs (AMD EPYC).", "r²SCAN levels of a strained layer, without and with spin–orbit coupling, in VASP, 2 runs (32 atoms): 713 to 755 s each on 16 vCPUs (AMD EPYC).", "r²SCAN relaxation of the superlattice in VASP, 2 runs (128 atoms): 2,160 to 4,993 s each on 60 vCPUs (AMD EPYC)."]}